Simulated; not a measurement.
{"formula": "Ba2ThS6", "space_group": "P4_2/nmc", "property": "large polarons", "method": {"name": "r²SCAN+rVV10, by Fröhlich's model and Feynman's solution of it, from the band masses, the Born charges and the vibrations at Γ, with the response to a field in r²SCAN", "program": "dft", "known_error": "In our tests on six simple semiconductors and halides, the electrons' coupling lay within 20% of the value that follows from measurements in five (listed by Devreese, arXiv:cond-mat/0004497) and was half of it in CuCl (whose measured phonon we took from memory), and holes, edges of d or f bands and compounds of Pb, Bi or Po weren't tested."}, "notes": ["Spin–orbit coupling is left out. Where an edge is made of the levels of Th, other than s levels, it can change that carrier's mass severalfold, and the other values change with the mass.", "Masses are in electron masses, at the polar phonons' energy from each band edge, and α is the Fröhlich coupling. The model leaves out short-range forces, which can trap a carrier whatever its α.", "Here k is in the reciprocal vectors of the cell that is given.", "The remaining notes are on the crystal's structure and ground state.", "The gap in r²SCAN+rVV10 is typically 20 to 30% too narrow, by our tests."], "structure": {"origin_choice": 2, "cell": {"a": 5.499, "c": 16.002}, "sites": [["Ba", "4c", 0.75, 0.25, 0.1132], ["Th", "2a", 0.75, 0.25, 0.75], ["S", "4d", 0.25, 0.25, 0.2233], ["S", "8g", 0.25, 0.5599, 0.4185]], "relaxed_in": "r²SCAN+rVV10", "starting_structure": "a measured one from the Crystallography Open Database"}, "values": {"electron_frohlich_coupling": 2.36, "electron_polaron_binding_meV": 69, "electron_polaron_mass_m_e": null, "hole_frohlich_coupling": 2.91, "hole_polaron_binding_meV": 86, "hole_polaron_mass_m_e": 2.5, "mean_longitudinal_polar_phonon_meV": 29}, "ground_state": {"method": "r²SCAN+rVV10", "program": "dft", "energy_above_hull_meV_per_atom": 0, "magnetic_order": "none"}, "notes_on_the_results": {"notes": ["ε∞ is 5.40 and ε₀ is 13.0, and 1/ε∞ − 1/ε₀, as a mean over directions, is 0.108. The longitudinal polar modes that screen most lie between 19 and 42 meV.", "Electrons, at X: the conductivity mass is 0.50, and α uses ⟨√m⟩² = 0.92, over 2 bands. Summed over the polar modes, α is 2.36, and with a mean phonon of 28 meV the length √(ħ/2mω) is 12.1 Å. The polaron is bound by 68.7 meV, and its mass is 1.1. With the band's anisotropy, the coupling adds to the polaron's mass, to first order, as α = 3.82 would in a round band. The bands' mixing, which is left out, would make the polaron heavier. By direction and band, the masses run from about 0.17 to 87 or more, so one mass stands for them only roughly. The band is no ellipsoid, and by a rough estimate its warping could change the polaron's mass by over a fifth. So the polaron's mass counts as no value.", "Holes, at a point near k = (0.41, 0, 0.44): the conductivity mass is 0.97, and α uses ⟨√m⟩² = 1.4. Summed over the polar modes, α is 2.91, and with a mean phonon of 28 meV the length √(ħ/2mω) is 9.8 Å. The polaron is bound by 85.6 meV, and its mass is 2.5. With the band's anisotropy, the coupling adds to the polaron's mass, to first order, as α = 4.16 would in a round band. By direction and band, the masses run from about 0.58 to 120 or more, so one mass stands for them only roughly.", "Each band within 0.12 eV of an edge is calculated out to 0.4 Å⁻¹ from it, and interpolated smoothly between the calculated directions. The conductivity mass is from the carriers' mean squared speed in those bands, by Boltzmann's weights. Their kT is set to two fifths of the phonons' energy, so that a parabolic band's current would be carried at that energy.", "For the coupling and the range of masses, a band is taken as a parabola in each direction, which understates α and the polaron's mass where it flattens further out. Where it doesn't reach the phonons' energy, the parabola is fitted where it comes nearest to that, and is rough. In the coupling, a split-off band counts by its Boltzmann factor at 300 K, or is left out if it's over 0.04 eV away and flat in some direction. A polaron's mass is the conductivity mass times the factor that Feynman's whole solution gives for the ellipsoid that best fits its band."]}, "run_times": {"this_property": ["r²SCAN+rVV10 finite-difference Γ-point phonons with their ground state (18 atoms, 32 k-points): 66 s on 16 vCPUs (AMD EPYC).", "r²SCAN DFPT permittivity and Born charges with their ground state (18 atoms, 32 k-points, further k-points of its own for the field's response): 35 s on 16 vCPUs (AMD EPYC).", "r²SCAN+rVV10 single point with band energies, 2 runs (18 atoms, 18 k-points): 15 s (bands at 56 k-points) and 23 s (bands at 197 k-points) on 16 vCPUs (AMD EPYC).", "r²SCAN+rVV10 single point with band energies (18 atoms, 18 k-points, bands at 1 k-point): 10 s on 4 vCPUs (AMD EPYC).", "r²SCAN+rVV10 single point with band energies (18 atoms, 18 k-points, bands at 366 k-points): 82 s on 16 vCPUs (Intel Xeon).", "Together these used 60 vCPU-minutes."]}}